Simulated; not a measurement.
{"formula": "EuMgGe", "space_group": "Pnma", "property": "magnetic ordering temperature, exchange couplings and magnons", "method": {"name": "r²SCAN+U (U = 5.4 eV on Eu) linear response, with a classical Monte Carlo", "program": "The DFT code and UppASD 6.0.2"}, "notes": ["These values belong to the calculated collinear order, which may well not be the real one, and another order would have others.", "The spins are turned slightly, with all the electrons free to relax, and the energy is mapped on E = −Σ J e·e over pairs of unit vectors, so a positive J favours parallel spins.", "The model leaves out anisotropy, which can hold a collinear order against a small gain.", "The Curie–Weiss temperature is much rougher than an ordering temperature, and can have the wrong sign where couplings compete.", "A coupling's neighbours are the number of such pairs that an atom of its first site has, on average.", "The remaining notes are on the crystal's structure and ground state.", "r²SCAN puts Eu's filled 4f levels too high, which narrows the gap of a compound of divalent Eu or closes it, and its volume can be 5% too small.", "r²SCAN can choose the wrong magnetic order in a metal."], "caution": "Some of these results are doubtful; see the notes after them.", "structure": {"cell": {"a": 7.615, "b": 4.504, "c": 8.496}, "sites": [["Eu", "4c", 0.018, 0.25, 0.1819], ["Mg", "4c", 0.1441, 0.25, 0.5631], ["Ge", "4c", 0.2748, 0.25, 0.8877]], "relaxed_in": "r²SCAN", "starting_structure": "a calculated one from the Materials Project"}, "values": {"curie_temperature_K": null, "mean_field_temperature_K": null, "curie_weiss_temperature_K": -9.3, "model_keeps_the_order": false, "magnon_bandwidth_meV": null, "mean_spins_with_what_they_induce_μB": {"Eu": 7.0}, "chief_couplings": [{"pair": "Eu–Eu", "distance_Å": 3.83, "neighbours": 2, "J_meV": 1.67}, {"pair": "Eu–Eu", "distance_Å": 3.98, "neighbours": 2, "J_meV": 1.31}, {"pair": "Eu–Eu", "distance_Å": 5.86, "neighbours": 2, "J_meV": 0.35}, {"pair": "Eu–Eu", "distance_Å": 5.97, "neighbours": 4, "J_meV": -1.04}, {"pair": "Eu–Eu", "distance_Å": 6.01, "neighbours": 4, "J_meV": -0.73}, {"pair": "Eu–Eu", "distance_Å": 6.31, "neighbours": 4, "J_meV": 0.45}, {"pair": "Eu–Eu", "distance_Å": 10.84, "neighbours": 2, "J_meV": -0.48}]}, "ground_state": {"method": "r²SCAN", "program": "dft", "energy_above_hull_meV_per_atom": 0, "magnetic_order": "ferromagnetic"}, "notes_on_the_results": {"notes": ["Europium's couplings are weak, so they can be sensitive to the PAW data, to the U, and to the orbitals on which that acts, which here are orthogonalised pseudo-atomic ones.", "In this calculation it is a metal.", "All of one atom's couplings add up to: Eu −2.40 meV. The model fades them out between 12 and 24 Å, and each sum is of the faded ones, though the chief couplings are given whole. Couplings that aren't listed change these sums markedly.", "Cooled in UppASD, the model ends in a spiral or canted state, 5.1 meV per spin below this order. In that state the Eu–Eu pairs at 5.97 Å that are parallel in this order have a mean cosine of −0.67, and the Eu–Eu pairs at 6.01 Å that are parallel in this order have a mean cosine of 0.00.", "In a classical Monte Carlo (UppASD) the cooled state orders at 17 K, against 31 K in mean field. Since that state isn't the collinear order that was calculated, neither of its temperatures is given as a value. Couplings from small turns may not hold so far from the calculated order, so they suggest only that turning some spins would lower it.", "The response is on a k-mesh of 396 points, with a smearing of 0.1 eV.", "A metal's distant couplings converge slowly. In our test on 142 metals of up to 16 atoms, by the force theorem, a k-mesh 1.5 times as fine, with the couplings faded out by 36 Å, changed the mean-field temperature by a median 1%. It changed those stiffnesses and magnon speeds that we would give as values by a median 3%, and one in ten by over 14%, and it reversed the order's stability against small turns in 9 of the metals."]}, "run_times": {"this_property": ["r²SCAN+U single point (12 atoms, 54 k-points, spin-polarised, light settings): 18 s on 4 vCPUs (AMD EPYC).", "r²SCAN+U single point with exchange couplings (12 atoms, 396 k-points, spin-polarised): 26 min on 60 vCPUs (Intel Xeon).", "UppASD, classical Heisenberg Monte Carlo temperature scan with the model's ground state (4 spins and 1,576 couplings per cell, supercells of some thousands of spins): 5.7 min on 2 vCPUs (AMD EPYC).", "Together these used 26 vCPU-hours."]}}